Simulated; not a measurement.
{"formula": "CaAgPdF6", "space_group": "C2/c", "property": "effective masses", "method": {"name": "r²SCAN without spin–orbit coupling or phonons, as the bare bands' conductivity masses, averaged over each edge's carriers at 300 K", "program": "The DFT code and BoltzTraP2 26.3.1"}, "notes": ["A carrier's mass is the harmonic mean over directions.", "The distance to the next band is the least at one k-point, among the states within 0.1 eV of the edge.", "The moments are held in their order, which a real crystal may have lost at 300 K. Another order, even of nearly the same energy, can halve or double a heavy mass.", "The remaining notes are on the crystal's structure and ground state.", "r²SCAN can choose the wrong magnetic order, or give one to a crystal that really has none."], "caution": "Some of these results are doubtful; see the notes after them.", "values": {"electron_mass_mₑ": 6.4, "electron_masses_by_direction_mₑ": {"at 15° from [101]": 3.5, "along b": 7.0, "at 11° from [10−1]": 26}, "electron_density_of_states_mass_mₑ": 6.0, "effective_density_of_conduction_states_at_300_K_per_cm3": 3.7e+20, "distance_to_the_next_conduction_band_of_its_spin_eV": 0.0, "hole_mass_mₑ": 2.7, "hole_masses_by_direction_mₑ": {"at 27° from a": 1.4, "at 5° from [101]": 2.6, "along b": 46}, "hole_density_of_states_mass_mₑ": 3.1, "effective_density_of_valence_states_at_300_K_per_cm3": 1.4e+20, "distance_to_the_next_valence_band_of_its_spin_eV": 0.17}, "structure": {"cell": {"a": 5.882, "b": 9.831, "c": 9.373, "beta": 90.02}, "sites": [["Ag", "4a", 0, 0, 0], ["Ca", "4e", 0, 0.3248, 0.25], ["Pd", "4e", 0, 0.6622, 0.25], ["F", "8f", 0.1434, 0.4852, 0.8631], ["F", "8f", 0.1534, 0.1926, 0.8618], ["F", "8f", 0.1824, 0.165, 0.3728]], "relaxed_in": "r²SCAN", "starting_structure": "a calculated one from the Alexandria database"}, "ground_state": {"method": "r²SCAN", "program": "dft", "energy_above_hull_meV_per_atom": 83, "magnetic_order": "antiferromagnetic", "kind_of_order_is_decided_in_this_method": false}, "notes_on_the_results": {"notes": ["The gap of these bands, 0.47 eV, is well under HSE06's, 1.79, so their edges may be other states than the real ones, or have other shapes.", "The magnetic cell is twice as large as the crystal's primitive cell. That folds the bands, so the next band can be the same one, brought from another wavevector.", "The remaining notes are on the crystal's structure and ground state.", "The crystal's relaxation began in space group P-31c with 18 atoms in the primitive cell, and didn't keep that symmetry.", "The magnetic order is undecided, since the states that were compared may fill their orbitals differently.", "Against the structure on which the magnetic orders were first compared, the lowest one's relaxation strains the crystal by up to 2.7% and shifts atoms by up to 0.14 Å.", "Without a U, the gap in r²SCAN of a compound with moments on an open d shell can be several times too narrow."], "on_the_method": {"known_error": "We have no test on magnets or on bands as narrow as its electrons', whose masses depend strongly on the functional, and whose real carriers often hop as small polarons."}}, "run_times": {"this_property": ["r²SCAN single point with band energies, 7 runs (36 atoms, 192 k-points, spin-polarised): from 74 s (bands at 32 k-points) to 6.4 min (bands at 266 k-points) on 16 vCPUs, summing to 22 min.", "BoltzTraP2, band interpolation and Boltzmann transport (36 atoms, 12 bands, 483 irreducible k-points): 6 s on 4 vCPUs (AMD EPYC).", "Together these used 5.8 vCPU-hours."]}}